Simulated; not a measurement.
{"title": "A matched pair for the selective deposition of HfO₂: Hf(OtBu)₄, with BuPO₃H₂ as the inhibitor, on Ru(0001) and on HfO₂", "precursor": "Hf(OtBu)₄ [tetrakis(tert-butoxo)hafnium]", "inhibitor": "BuPO₃H₂ [butylphosphonic acid]", "co-reactant": "H₂O [water]", "series": ["Selective deposition: each precursor, after BuPO₃H₂ [butylphosphonic acid], on two surfaces. The first is bare Ru(0001), and the second is amorphous HfO₂ with 6.7 OH per nm²", "Selective deposition: Hf(OtBu)₄ [tetrakis(tert-butoxo)hafnium], after each inhibitor, on two surfaces. The first is bare Ru(0001), and the second is amorphous HfO₂ with 6.7 OH per nm²"], "method": "Plane-wave PAW DFT, on periodic slabs. Learned potentials quenched any glass and proposed the poses and paths, and r²SCAN+rVV10 refined the lowest, so it gives the structures, bond lengths and charges. The other functionals' energies are single points on those structures, with hybrids only where the slab has a gap. A lower pose or path may exist, and only a few sorts of first reaction were searched. On a layer those were up to three sorts at what is left of the surface, and one attack on the inhibitor.", "known_errors": "Such calculations failed our test of whether they predict a measured selectivity. A kinetic rule, which we fixed beforehand, turned their energies into a call of growth on one surface, on the other, or with no selectivity. It was right for 22 of 50 published cases (44%), where always saying “no selectivity” is right for 25. Of the 25 selective cases it got 6 and had 3 backwards, and it called 9 of the other 25 selective. Where all the functionals agreed it was right for 19 of 38. On 24 further cases it got 11, as does that same guess. This tests the slabs, the energies and that rule together, and says nothing of any one energy's accuracy. The simpler comparisons of rates that are given here weren't tested themselves, and neither they nor the methods' agreement should be read as a forecast of whether or where a film grows. Each surface is one small, ideal patch, which is taken to stay as it is. A rate is that of the most reactive site that was found, however scarce, so a face with few such sites can seem as reactive as one with many. Steps, grain boundaries, dirt, later reactions, the precursor's decomposition in the gas and the growth of nuclei are left out, so a ratio of first steps' rates isn't a film's selectivity. This method's transition states missed our check against measurements: r²SCAN+rVV10 put 18 of 19, mostly of small molecules on silicon and metals, lower against the gas than experiments do, and was off by 0.38 eV on average (76% of their mean size, or 3.7 decades in a rate at 250 °C), and rev-vdW-DF2 by 0.30 eV (59%). A second check judged r²SCAN+rVV10's mean errors by pass marks that we fixed beforehand. Its measurements are mostly of small molecules, and its desorptions mostly of weakly bound ones, near 200 K. The 55 free-energy barriers to desorption from metals were 22% off, mostly too high, which passes, but is no better than guessing one value for all (rev-vdW-DF2 was 30% off, mostly too low, and misses). Without Au and Ag r²SCAN+rVV10's error is 32%, which would miss. The 31 on bare oxides and graphite were 18% off, which passes (rev-vdW-DF2 was 29% off, and misses). The 20 prefactors of desorption were 1.5 decades off, mostly too high, which only just passes, but is no better than guessing one value for all. The 16 free-energy barriers to a first reaction on metals were 26% off, mostly too low, which misses (rev-vdW-DF2 was 26% off, mostly too low, and misses). The 14 free-energy barriers to a layer's decomposition on metals were 51% off, mostly too high, which misses, and is no better than guessing one value for all (rev-vdW-DF2 was 50% off, and misses). The worst was four times too high, in a perfect layer that left its fragments no free site, and 3 more layers gave no value. The 10 chances that a precursor reacts at a collision were 4.2 decades off, too high in 8, which misses, and is no better than guessing one value for all (rev-vdW-DF2 was 4.0 decades off, too high in 8, and misses). About half of those references are our estimates from the dose that saturates a face, whereas the calculation is for its best site. The 12 chances that H₂ or CH₄ reacts at a collision with a metal were 1.6 decades off, too high in 12, which passes (rev-vdW-DF2 was 1.0 decades off, too high in 10, and passes). The 43 full layers' densities were 27% off, which misses. On metals the outcome was right for 42 of 43 molecules that react on heating, and 18 of 27 that leave whole, which misses. Another 5 of its slowest cases hadn't ended. No rate was checked for a precursor of Mo, Ru or Hf, on a native oxide, or for any precursor on a layer.", "definitions": "Energies are electronic ones, in eV, with no zero-point term. A binding energy, a top and a reaction energy count from the surface and the molecule apart, and are negative where they lie lower. A reaction's top is its highest saddle, or what stands in for one, and its products may lie higher still. Its barrier is that top above the whole molecule's bound state, as it's given. No barrier was searched between that state and the gas or a path's start, so the desorption barrier is taken as the binding's size. A reaction's values are those of the site where its path was followed, and its product may lie lower at another. A table of the fastest reaction's rates takes each method's own fastest at each temperature. But on a layer each reaction's way in from the gas was followed too, and gives the top where it's the harder step. A layer's loss counts from the intact layer, with any co-reactant apart. It's that of one of the better-held molecules, so a weaker one may go sooner, and the last ones later. A method that has no value for it is given r²SCAN+rVV10's in the fates. Those and the uptakes are a freshly dosed layer's, before any co-reactant. A star marks what is bound to the surface, and ·H a molecule or ligand that has taken up a hydrogen.", "rates": {"about": "Rates are by transition-state theory, from each named method's energies on r²SCAN+rVV10's structures, with a value for each temperature. The spread is the range of the methods' logarithms. rev-vdW-DF2 and optB88-vdW are close kin, so their agreement shows little. Gases are ideal, with their translation, rigid rotation, symmetry number and spin. Calculated vibrations are r²SCAN+rVV10's harmonic ones, of the whole molecule and of the surface's light atoms that it engages. A small imaginary one counts as real, and any under 50 cm⁻¹ is raised to that. Estimated vibrations come from a rule of ours, which turns a gas's rigid motions into soft vibrations and is fitted to calculated ones, so their prefactors are only typical ones. On 919 calculated states, most of them outside that fit, it misses the free energy's thermal part by 12% on average (about 13-fold in a rate at 280 °C), and by far more with bulky ligands, so it's shifted to match a like calculated state where there is one. For a bulky precursor that is bonded or reacting on an insulator's layer, that shift instead comes from fits of ours to how tightly its structure is held, made on about 4,000 calculated states. With each face left out in turn, they miss those states' thermal part by 5% on average (about threefold in a rate at 250 °C). They're less sure in the most crowded states, and at a top that is no saddle. On a conductor's layer the same fits are used, and are less sure, since they were made on insulators. They're corrected there by half of their mean miss on the clean face, for that precursor or else for others. Every site is taken to cover 0.2 nm², to match the calculated one, to ignore its neighbours and to trap each molecule that strikes it while it's empty. Desorption follows from that by detailed balance. “At once” marks a constant over kT/h, about 10¹³ s⁻¹, where this theory fails and no spread is given. A reaction's rate is how fast an unreacted site is converted for good, if that were its only reaction. A product can fall back until its by-product leaves, or until a further step uses it up, which is assumed to take a second. Only the time that a site spends unreacted is counted, so a rate can exceed that step's. A reaction with no barrier, whose product lies below the bound molecule, is taken straight from the gas, with no wait as that molecule, so its rate is an upper limit. A layer's group that leaves as a molecule counts as lost only once it's in the gas. An H atom that splits off an arriving molecule on a metal is assumed not to return. The rate includes the wait for a molecule, so it can't exceed the collisions, and methods that all reach that limit may still differ on the barrier. Tunnelling, other conformers and a weakly bound molecule's free gliding are left out, so the spread isn't the whole error. These are single steps on an ideal face, and not rates of growth.", "celsius": [150, 250, 350], "pressures_Pa": {"precursor": 10, "inhibitor": 100, "co-reactant": 100}}, "surfaces": {"Ru(0001)": {"is": "bare Ru(0001)", "work_function_eV": {"r²SCAN+rVV10": 5.14}}, "HfO₂": {"is": "amorphous HfO₂ with 6.7 OH per nm²", "note": "This is one patch of 1.2 nm² of one glass, whose sites differ from each other and from other patches'.", "slab's_band_edges_from_the_vacuum_eV": {"r²SCAN+rVV10": {"highest_filled": -5.68, "lowest_empty": -1.39}, "HSE06-D3(BJ)": {"highest_filled": -6.37, "lowest_empty": -1.07}}}}, "precursor_on_the_clean_surfaces": {"Ru(0001)": {"whole_molecule": {"held_by": "4 bonds between its Hf and the face's Ru and 2 bonds between its O and the face's Ru", "shortest_distances_Å": {"its Hf to the face's Ru": 2.95, "its O to the face's Ru": 2.15}, "its_most_stretched_bond": "Hf–O, by 13%", "bader_charge_of_the_bound_molecule_e": -0.07, "binding_energy_eV": {"r²SCAN+rVV10": -2.9, "rev-vdW-DF2": -2.1, "optB88-vdW": -2.38, "spread": "0.80 eV (28%)"}, "vibrations": "calculated", "desorption": {"log10_prefactor_per_second_at_250_C": 22.7, "log10_rate_constant_per_second": {"r²SCAN+rVV10": [-12.5, -5.8, -1.2], "rev-vdW-DF2": [-3.0, 2.0, 5.3], "optB88-vdW": [-6.2, -0.7, 3.0], "spread": [9.5, 7.8, 6.5]}}}, "fastest_reaction_by_r²SCAN+rVV10_at_250_C": {"equation": "Hf(OtBu)₄ → C₁₆H₃₅HfO₄* + H*, by C–H scission", "sort": "scission of one of its C–H bonds", "lengths_at_its_top_Å": {"C–H, parting": 1.55}, "bader_charge_of_the_gas's_atoms_at_its_end_e": -0.62, "reaction_energy_eV": {"r²SCAN+rVV10": -3.14, "rev-vdW-DF2": -2.28, "optB88-vdW": -2.42, "spread": "0.86 eV (27%)"}, "vibrations": "calculated and estimated", "log10_prefactor_per_second_at_250_C": 13.2}, "other_reactions": [{"equation": "Hf(OtBu)₄ → Hf(OtBu)₃* + OtBu*", "doubts": ["Some of these results are doubtful; see the notes after them."], "r²SCAN+rVV10": {"reaction_energy_eV": -3.35}, "notes_on_the_results": {"doubts": ["Another proposed path, which might be lower, came to nothing in DFT.", "Its saddle is very loose, or another motion's.", "On its path the molecule comes near its periodic image, so the values include that contact.", "Its reaction energy is that of a lower form of the product, to which no way was calculated."]}}]}, "HfO₂": {"cell": "2.39 nm², 210 atoms before the gas, 1×1 k-points and 540 eV", "whole_molecule": {"held_by": "2 bonds between its Hf and the face's O, 1 bond between its O and the face's Hf and 3 hydrogen bonds between its O and the face's H", "shortest_distances_Å": {"its Hf to the face's O": 2.16, "its O to the face's Hf": 2.27, "its O to the face's H": 1.61}, "its_most_stretched_bond": "Hf–O, by 17%", "bader_charge_of_the_bound_molecule_e": 0.02, "binding_energy_eV": {"r²SCAN+rVV10": -2.5, "rev-vdW-DF2": -1.85, "optB88-vdW": -2.44, "HSE06-D3(BJ)": -2.52, "ωB97M-V": -2.71, "spread": "0.86 eV (34%)"}, "vibrations": "calculated", "desorption": {"log10_prefactor_per_second_at_250_C": 25.4, "log10_rate_constant_per_second": {"r²SCAN+rVV10": [-3.1, 2.4, 6.1], "rev-vdW-DF2": [4.8, 8.7, 11.4], "optB88-vdW": [-2.4, 3.0, 6.5], "HSE06-D3(BJ)": [-3.2, 2.3, 6.0], "ωB97M-V": [-5.5, 0.4, 4.4], "spread": [10.3, 8.3, 7.0]}}}, "fastest_reaction_by_r²SCAN+rVV10_at_250_C": {"equation": "O–H* + Hf(OtBu)₄ → O–Hf(OtBu)₃* + tBuOH", "sort": "exchange of its OtBu with the face's O–H", "lengths_at_its_top_Å": {"O–H, parting": 1.21, "H–O, forming": 1.22, "Hf–O, forming": 2.18}, "reaction_energy_with_the_by_product_in_the_gas_eV": {"r²SCAN+rVV10": -1.41, "rev-vdW-DF2": -1.07, "optB88-vdW": -1.36, "HSE06-D3(BJ)": -1.52, "ωB97M-V": -1.38, "spread": "0.45 eV (32%)"}, "desorption_barrier_of_the_by_product_eV": {"r²SCAN+rVV10": 0.82, "rev-vdW-DF2": 0.6, "optB88-vdW": 0.87, "HSE06-D3(BJ)": 0.81, "ωB97M-V": 0.93, "spread": "0.33 eV (40%)"}, "vibrations": "calculated", "log10_prefactor_per_second_at_250_C": 13.3, "notes_on_the_results": {"doubts": ["A neighbouring proton served, and at the path's end its group hasn't got the reacting group's own in return."]}}, "other_reactions": [{"equation": "Hf(OtBu)₄ → Hf(OtBu)₃* + OtBu*", "doubts": ["Its top is the highest structure on the lowest way through all that DFT's search calculated, and may be no true saddle.", "Some of these results are doubtful; see the notes after them."], "r²SCAN+rVV10": {"reaction_energy_eV": -1.97}, "notes_on_the_results": {"doubts": ["At 250 °C its product mostly falls back.", "Its reaction energy is that of a lower form of the product, to which no way was calculated."]}}]}}, "inhibitor_on_the_clean_surfaces": {"Ru(0001)": {"cell": "1.01 nm², 64 atoms before the gas, 3×3 k-points and 540 eV", "whole_molecule": {"held_by": "1 bond between its O and the face's Ru", "shortest_distances_Å": {"its O to the face's Ru": 2.14}, "bader_charge_of_the_bound_molecule_e": -0.06, "binding_energy_eV": {"r²SCAN+rVV10": -1.78, "rev-vdW-DF2": -1.46, "optB88-vdW": -1.57, "spread": "0.32 eV (18%)"}, "vibrations": "calculated", "desorption": {"log10_prefactor_per_second_at_250_C": 18.9, "log10_rate_constant_per_second": {"r²SCAN+rVV10": [-2.1, 2.0, 4.7], "rev-vdW-DF2": [1.8, 5.1, 7.3], "optB88-vdW": [0.4, 4.0, 6.4], "spread": [3.9, 3.1, 2.6]}}}, "fastest_reaction_by_r²SCAN+rVV10_at_250_C": {"equation": "BuPO₃H₂ → O₂P(OH)Bu* + H*, by O–H scission", "sort": "scission of its O–H bond", "lengths_at_its_top_Å": {"O–H, parting": 1.25}, "bader_charge_of_the_gas's_atoms_at_its_end_e": -0.94, "vibrations": "calculated", "log10_prefactor_per_second_at_250_C": 12.6}, "other_reactions": [{"equation": "BuPO₃H₂ → C₄H₁₀O₃P* + H*, by C–H scission", "doubts": ["Some of these results are doubtful; see the notes after them."], "notes_on_the_results": {"doubts": ["On its path the molecule comes near its periodic image, so the values include that contact.", "Its reaction energy is that of a lower form of the product, to which no way was calculated."]}}]}, "HfO₂": {"cell": "1.19 nm², 105 atoms before the gas, 1×1 k-points and 540 eV", "whole_molecule": {"held_by": "1 bond between its O and the face's Hf and 2 hydrogen bonds between its H and the face's O", "shortest_distances_Å": {"its O to the face's Hf": 2.17, "its H to the face's O": 1.44}, "its_most_stretched_bond": "O–H, by 10%", "bader_charge_of_the_bound_molecule_e": -0.06, "binding_energy_eV": {"r²SCAN+rVV10": -2.2, "rev-vdW-DF2": -1.91, "optB88-vdW": -2.15, "HSE06-D3(BJ)": -2.32, "ωB97M-V": -2.15, "spread": "0.41 eV (19%)"}, "vibrations": "calculated", "desorption": {"log10_prefactor_per_second_at_250_C": 20.8, "log10_rate_constant_per_second": {"r²SCAN+rVV10": [-5.4, -0.3, 3.0], "rev-vdW-DF2": [-1.9, 2.5, 5.4], "optB88-vdW": [-4.8, 0.1, 3.4], "HSE06-D3(BJ)": [-6.8, -1.5, 2.1], "ωB97M-V": [-4.7, 0.2, 3.5], "spread": [4.9, 4.0, 3.3]}}}, "fastest_reaction_by_r²SCAN+rVV10_at_250_C": {"equation": "OH* + BuPO₃H₂ → O₂P(OH)Bu* + H₂O", "doubts": ["Some of these results are doubtful; see the notes after them."], "sort": "condensation of its O–H with the face's O–H group", "lengths_at_its_top_Å": {"O–H, parting": 1.61, "H–O, forming": 0.99, "Hf–O, forming": 2.83}, "vibrations": "calculated and estimated", "log10_prefactor_per_second_at_250_C": 12.7, "notes_on_the_results": {"doubts": ["Another proposed path, which might be lower, came to nothing in DFT.", "One of its bonds parts where no saddle was located, so its saddle is that of another stage."]}}, "other_reactions": [{"equation": "BuPO₃H₂ → PC₄H₁₀O₃* + H*", "notes_on_the_results": {"doubts": ["No barrier was found."]}}, {"equation": "BuPO₃H₂ → O₂P(OH)Bu* + H*, by O–H scission", "doubts": ["Some of these results are doubtful; see the notes after them."], "notes_on_the_results": {"doubts": ["At 250 °C its product mostly falls back.", "Another proposed path, which might be lower, came to nothing in DFT."]}}]}}, "inhibitor_layers": {"Ru(0001)": {"form": "a layer of PC₄H₁₀O₃ from BuPO₃H₂, held by O–Ru bonds (BuPO₃H₂ → PC₄H₁₀O₃* + ½ H₂)", "molecules_in_the_cell": 9, "molecules_per_nm2": 5.7, "height_Å": 8.9, "bonds_to_the_face": {"O–Ru": {"for_each_molecule": 2.3, "mean_Å": 2.16}}, "share_of_the_face_hidden_from_above": 1.0, "widest_opening_from_above_Å": 0.0, "widest_opening_with_one_missing_Å": 2.2, "energy_of_adding_the_first_eV": {"r²SCAN+rVV10": -2.27, "rev-vdW-DF2": -1.89, "optB88-vdW": -2.03, "spread": "0.38 eV (17%)"}, "loss_by_heat": {"equation": "2 PC₄H₁₀O₃* → P₂C₈H₁₈O₅* + H₂O*", "doubts": ["An acid's layer on a metal may also decompose by C–H scission, which wasn't searched, and so may go far sooner than this.", "Some of these results are doubtful; see the notes after them."], "vibrations": "calculated and estimated", "notes_on_the_results": {"doubts": ["By r²SCAN+rVV10 at 250 °C its product mostly falls back, so its rate of crossing is an upper limit on its decomposing by this path.", "Bonds other than its own changed too, and the energies include that.", "In 2 PC₄H₁₀O₃* → P₂C₈H₁₈O₅* + H₂O* nothing was followed to the gas. Its products lie where the path ended, which may be far above their lowest places. So the molecule may decompose nearly as fast as it crosses that top."]}}, "loss_by_H₂O": {"equation": "C₄H₁₀O₃P* + H₂O → BuPO₃H₂ + OH* (one of its paths)", "doubts": ["Some of these results are doubtful; see the notes after them."], "note": "In r²SCAN+rVV10 its top is crossed far faster than this, and the rate is set by the escape of what leaves.", "vibrations": "calculated", "notes_on_the_results": {"doubts": ["This is of H₂O's binding. The face has rearranged under the bound molecule, in that 1 of its Ru–O bonds parted. The binding includes that, and no barrier to it was searched for."]}}}, "HfO₂": {"form": "a layer of PC₄H₁₀O₃ from BuPO₃H₂, held by O–Hf bonds, in place of some of the face's OH (BuPO₃H₂ + OH* → PC₄H₁₀O₃* + H₂O)", "doubts": ["Some of these results are doubtful; see the notes after them."], "molecules_in_the_cell": 4, "molecules_per_nm2": 3.3, "height_Å": 5.4, "bonds_to_the_face": {"O–Hf": {"for_each_molecule": 2.0, "mean_Å": 2.19}}, "hydrogen_bonds": {"the face's O–H to its O": {"for_each_molecule": 0.5, "mean_Å": 2.08}, "its O–H to the face's O": {"for_each_molecule": 0.5, "mean_Å": 1.73}}, "share_of_the_face_hidden_from_above": 0.93, "widest_opening_from_above_Å": 1.6, "widest_opening_with_one_missing_Å": 3.3, "face's_protons_left_in_the_cell": {"O–H": 4}, "energy_of_adding_the_first_eV": {"r²SCAN+rVV10": -2.15, "rev-vdW-DF2": -1.81, "optB88-vdW": -2.03, "HSE06-D3(BJ)": -2.25, "ωB97M-V": -2.28, "spread": "0.47 eV (22%)"}, "loss_by_heat": {"equation": "C₄H₁₀O₃P* + H* → BuPO₃H₂", "doubts": ["Some of these results are doubtful; see the notes after them."], "note": "In r²SCAN+rVV10 its top is crossed far faster than this, and the rate is set by the escape of what leaves.", "reaction_energy_with_the_by_product_in_the_gas_eV": {"r²SCAN+rVV10": 4.0, "rev-vdW-DF2": 3.52, "optB88-vdW": 3.91, "HSE06-D3(BJ)": 4.0, "ωB97M-V": 4.18, "spread": "0.66 eV (16%)"}, "vibrations": "calculated and estimated", "notes_on_the_results": {"doubts": ["Its top has no imaginary vibration among the atoms that were moved, so it's very flat, or needs more of the face to move.", "The layer is crowded, in that its weakest molecule gains up to 0.8 eV less than a lone one in r²SCAN+rVV10. Any one molecule's loss can relieve that, so a fast loss may only thin the layer."]}}, "loss_by_H₂O": {"equation": "C₄H₁₀O₃P* + H₂O → BuPO₃H₂ + OH*", "doubts": ["Some of these results are doubtful; see the notes after them."], "note": "In r²SCAN+rVV10 its top is crossed far faster than this, and the rate is set by the escape of what leaves.", "vibrations": "calculated", "notes_on_the_results": {"doubts": ["Its saddle is very loose, or another motion's.", "This is of H₂O's binding. The face has rearranged under the bound molecule, in that 1 of its Hf–O bonds parted. The binding includes that, and no barrier to it was searched for.", "The layer is crowded, in that its weakest molecule gains up to 0.8 eV less than a lone one in r²SCAN+rVV10. Any one molecule's loss can relieve that, so a fast loss may only thin the layer."]}}, "notes_on_the_results": {"doubts": ["A proton moved as the first molecule relaxed, so that its energy is that of PC₄H₉O₃, and not quite its equation's.", "Its first molecule's energy is -2.15 eV in r²SCAN+rVV10, where the separate calculation of its reactions on the clean face gave -1.65, at another site or in another pose or cell."]}}}, "precursor_on_a_full_layer": {"Ru(0001)": {"whole_molecule": {"held_by": "no bond or hydrogen bond, going by distances", "shortest_distances_Å": {"its H to an inhibitor's H": 2.16}, "height_of_its_Hf_above_the_undisturbed_layer's_highest_heavy_atom_Å": 4.0, "bader_charge_of_the_bound_molecule_e": 0.01, "binding_energy_eV": {"r²SCAN+rVV10": -0.78, "rev-vdW-DF2": -0.67, "optB88-vdW": -1.1, "spread": "0.43 eV (55%)"}, "vibrations": "estimated", "desorption": {"log10_rate_constant_per_second": {"r²SCAN+rVV10": [11.6, "at once", "at once"], "rev-vdW-DF2": [12.9, "at once", "at once"], "optB88-vdW": [7.7, 10.3, 11.9], "spread": [5.2, null, null]}}}, "notes_on_the_results": {"doubts": ["The search met a form of the layer that lies 0.36 eV below the one that it was given, and its energies count from that."]}}, "HfO₂": {"cell": "1.19 nm², with 169 atoms in the slab and its layer, 1×1 k-points and a cutoff of 540 eV", "doubts": ["Some of these results are doubtful; see the notes after them."], "not_searched": ["The clean face's reaction Hf(OtBu)₄ → Hf(OtBu)₃* + OtBu* wasn't searched here."], "whole_molecule": {"held_by": "no bond or hydrogen bond, going by distances", "shortest_distances_Å": {"its Hf to an inhibitor's H": 3.31}, "height_of_its_Hf_above_the_undisturbed_layer's_highest_heavy_atom_Å": 2.8, "bader_charge_of_the_bound_molecule_e": 0.02, "binding_energy_eV": {"r²SCAN+rVV10": -1.01, "rev-vdW-DF2": -0.88, "optB88-vdW": -1.4, "HSE06-D3(BJ)": -1.01, "ωB97M-V": -1.15, "spread": "0.52 eV (51%)"}, "vibrations": "estimated", "desorption": {"log10_prefactor_per_second_at_250_C": 20.8, "log10_rate_constant_per_second": {"r²SCAN+rVV10": [10.2, 12.2, "at once"], "rev-vdW-DF2": [11.7, "at once", "at once"], "optB88-vdW": [5.5, 8.4, 10.4], "HSE06-D3(BJ)": [10.1, 12.2, "at once"], "ωB97M-V": [8.5, 10.9, 12.4], "spread": [6.2, null, null]}}}, "fastest_reaction_by_r²SCAN+rVV10_at_250_C": {"equation": "[C₄H₁₀O₃P]H* + Hf(OtBu)₄ → [C₄H₁₀O₃P]Hf(OtBu)₃* + tBuOH, where the inhibitor's group is in square brackets", "doubts": ["Some of these results are doubtful; see the notes after them."], "sort": "an attack at the inhibitor's own O–H", "lengths_at_its_top_Å": {"O–H, parting": 1.4, "H–O, forming": 1.06, "Hf–O, forming": 2.86}, "reaction_energy_with_the_by_product_in_the_gas_eV": {"r²SCAN+rVV10": 0.42, "rev-vdW-DF2": 0.74, "optB88-vdW": 0.29, "HSE06-D3(BJ)": 0.46, "ωB97M-V": 0.22, "spread": "0.52 eV (124%)"}, "desorption_barrier_of_the_by_product_eV": {"r²SCAN+rVV10": 0.44, "rev-vdW-DF2": 0.21, "optB88-vdW": 0.51, "HSE06-D3(BJ)": 0.29, "ωB97M-V": 0.62, "spread": "0.41 eV (93%)"}, "vibrations": "calculated and estimated", "log10_prefactor_per_second_at_250_C": 10.3, "notes_on_the_results": {"doubts": ["Other bonds changed too, or an inhibitor was pushed up, and the energies include that."]}}, "notes_on_the_results": {"doubts": ["The bound precursor comes within 2.5 Å of its periodic image, so its energy includes that contact."]}}}, "precursor_on_a_layer_with_one_molecule_missing": {"Ru(0001)": {"whole_molecule": {"held_by": "no bond or hydrogen bond, going by distances", "shortest_distances_Å": {"its H to an inhibitor's H": 2.2}, "height_of_its_Hf_above_the_undisturbed_layer's_highest_heavy_atom_Å": 2.8, "bader_charge_of_the_bound_molecule_e": 0.02, "binding_energy_eV": {"r²SCAN+rVV10": -0.88, "rev-vdW-DF2": -0.76, "optB88-vdW": -1.21, "spread": "0.45 eV (51%)"}, "vibrations": "estimated", "desorption": {"log10_rate_constant_per_second": {"r²SCAN+rVV10": [11.7, "at once", "at once"], "rev-vdW-DF2": ["at once", "at once", "at once"], "optB88-vdW": [7.8, 10.3, 12.0]}}}, "other_reactions": [{"equation": "[C₄H₁₀O₃P]H* + Hf(OtBu)₄ → [C₄H₁₀O₃P]Hf(OtBu)₃* + tBuOH, where the inhibitor's group is in square brackets", "doubts": ["Some of these results are doubtful; see the notes after them."], "notes_on_the_results": {"doubts": ["No path was found.", "The potential's only paths drew an inhibitor or the face's own atom out through the layer, bonded two inhibitors, or moved a ligand within the precursor."]}}], "notes_on_the_results": {"doubts": ["The search met a form of the layer that lies 0.59 eV below the one that it was given, and its energies count from that."]}}, "HfO₂": {"cell": "1.19 nm², with 153 atoms in the slab and its layer, 1×1 k-points and a cutoff of 540 eV", "doubts": ["Some of these results are doubtful; see the notes after them."], "not_searched": ["The clean face's reaction Hf(OtBu)₄ → Hf(OtBu)₃* + OtBu* wasn't searched here."], "whole_molecule": {"held_by": "hydrogen bonding of its O to an inhibitor's H", "shortest_distances_Å": {"its O to an inhibitor's H": 1.83}, "height_of_its_Hf_above_the_undisturbed_layer's_highest_heavy_atom_Å": 0.3, "bader_charge_of_the_bound_molecule_e": 0.05, "binding_energy_eV": {"r²SCAN+rVV10": -1.27, "rev-vdW-DF2": -1.07, "optB88-vdW": -1.69, "HSE06-D3(BJ)": -1.32, "ωB97M-V": -1.49, "spread": "0.62 eV (49%)"}, "vibrations": "estimated", "desorption": {"log10_prefactor_per_second_at_250_C": 20.8, "log10_rate_constant_per_second": {"r²SCAN+rVV10": [7.1, 9.7, 11.5], "rev-vdW-DF2": [9.4, 11.6, 13.1], "optB88-vdW": [2.0, 5.6, 8.0], "HSE06-D3(BJ)": [6.4, 9.2, 11.0], "ωB97M-V": [4.4, 7.6, 9.7], "spread": [7.4, 6.0, 5.1]}}}, "fastest_reaction_by_r²SCAN+rVV10_at_250_C": {"equation": "[C₄H₉O₃P]H* + Hf(OtBu)₄ → [C₄H₉O₃P]Hf(OtBu)₃* + tBuOH, where the inhibitor's group is in square brackets", "doubts": ["Some of these results are doubtful; see the notes after them."], "sort": "an attack at the inhibitor's own O–H", "lengths_at_its_top_Å": {"O–H, parting": 1.37, "H–O, forming": 1.08, "Hf–O, forming": 2.83}, "desorption_barrier_of_the_by_product_eV": {"r²SCAN+rVV10": 0.81, "rev-vdW-DF2": 0.74, "optB88-vdW": 0.99, "HSE06-D3(BJ)": 0.75, "ωB97M-V": 0.89, "spread": "0.25 eV (31%)"}, "vibrations": "calculated and estimated", "log10_prefactor_per_second_at_250_C": 10.7, "notes_on_the_results": {"doubts": ["Other bonds changed too, or an inhibitor was pushed up, and the energies include that."]}}, "other_reactions": [{"equation": "O–H* + Hf(OtBu)₄ → O–Hf(OtBu)₃* + tBuOH", "doubts": ["Some of these results are doubtful; see the notes after them."], "notes_on_the_results": {"doubts": ["Its saddle wasn't followed down to the reactants and the products.", "The search drew one of the face's own O atoms 3.1 Å up, and the energies include that. No barrier to that was calculated.", "The search drew one of the face's own O atoms 4.5 Å up in the products, and the energies include that. No barrier to that was calculated.", "Other bonds changed too, or an inhibitor was pushed up, and the energies include that."]}}], "notes_on_the_results": {"doubts": ["The bound precursor comes within 2.2 Å of its periodic image, so its energy includes that contact."]}}}, "comparison": {"about": "These are calculated steps on ideal slabs, and no forecast of whether or where a film grows, even where the methods agree. A rule that we built on such steps called 22 of 50 published cases of selective deposition rightly (44%), where always saying “no selectivity” gets 25. What follows comes from the same states as the rates above. The precursor's uptake is how often an empty site gains it for at least a second. Where the bound molecule stays that long, every collision is assumed to count, less any that a calculated saddle before that state turns back. Otherwise it's the collisions times the chance of its likeliest reaction that leaves its central atom there. It has a range where a product can fall back or carry that atom off, or where the whole molecule, if it ignored its neighbours, would fill most sites but leaves within a second, as the further step that uses that state up takes a second or no time. Where r²SCAN+rVV10 has a by-product leave within that second, its calculated exit is the further step, and gives no range. By our own criterion the inhibitor stays where a lone molecule takes the layer's form within 100 s at 100 Pa, and then can't return to the gas within a second. A form that loses an H to a metal, or an acidic one to a bare metallic nitride's N or a metal's adsorbed O (whose hop to the metal is assumed), stays instead unless it's over 0.2 eV uphill in free energy, with that H adsorbed or gone as H₂ at 0.1 Pa, and always where we lack the H's energy. The layer is then taken to be complete, unless heat removes one of its molecules, or takes one over the top of a scission on a metal (other than a β hydrogen's), within a second, which may only thin it, and the precursor then has no rate. Nor has it where a form that wouldn't last crosses such a top, or loses one of two fragments other than H, sooner than it returns to the gas. Otherwise, where no form stays the surface is taken to be clean, though a few molecules may still break there, and where only another form does, whose layer wasn't calculated, the precursor has no rate. A layer is full by our own cut-off on what a further molecule gains, and a missing molecule's site is as it was before the inhibitor came. Further bonds, cross-links and reactions of a molecule's leftover ligands are left out, and only a few sorts of loss were searched. A form that has given off a by-product is assumed not to return, though on a hydroxylated oxide it might, by taking a neighbouring OH's proton.", "the_inhibitor's_fate": {"Ru(0001)": {"note": "These leave out a possible way of decomposing, which wasn't searched.", "rev-vdW-DF2": ["stays", "stays", "thins or decomposes"], "optB88-vdW": ["stays", "stays", "thins or decomposes"]}, "HfO₂": {"r²SCAN+rVV10": ["stays", "stays", "stays"], "rev-vdW-DF2": ["stays", "stays", "stays"], "optB88-vdW": ["stays", "stays", "stays"], "HSE06-D3(BJ)": ["stays", "stays", "stays"], "ωB97M-V": ["stays", "stays", "stays"]}}, "log10_of_the_precursor's_uptake_on_Ru(0001)_over_that_on_HfO₂": {"without the inhibitor": {"r²SCAN+rVV10": [0.0, 0.0, 0.0], "rev-vdW-DF2": [0.0, 0.0, 0.3], "optB88-vdW": [0.0, 0.0, 0.0], "spread": [0.0, 0.0, 0.3]}}, "at_250_C": {"the inhibitor": "By r²SCAN+rVV10, on Ru(0001) the inhibitor stays, and on HfO₂ it stays. On Ru(0001) the layer may decompose far sooner than calculated, by a scission that wasn't searched. On HfO₂ one more molecule would still lower the free energy, by up to 0.8 eV, so a real layer may be denser, and may block better. The film's own surface is like HfO₂, so in this model further doses of the inhibitor would fare on the film as they do there.", "without the inhibitor": "By r²SCAN+rVV10, on Ru(0001) the precursor binds by 2.9 eV and stays, and is assumed to be taken up at every collision, which is an upper limit, as any barrier on its way in is left out. On HfO₂ the precursor is taken up by reacting (O–H* + Hf(OtBu)₄ → O–Hf(OtBu)₃* + tBuOH), at about 10^4 s⁻¹. Its calculated uptake is within tenfold on the two by all 3 methods. It's over 1 s⁻¹ on both by all 3 methods."}}, "run_times": {"about": "Measured hours of all the calculations that this pair draws on, most of which other records share. A card is a GPU.", "programs": ["dft", "dft", "PET-MAD-S 1.6.0", "dft-python", "simple-dftd3 1.7"], "r²SCAN+rVV10": {"core_hours": 5408.88}, "rev-vdW-DF2": {"core_hours": 397.97}, "optB88-vdW": {"core_hours": 418.4}, "HSE06-D3(BJ)": {"core_hours": 63.42, "card_hours": 0.36}, "ωB97M-V": {"core_hours": 339.32, "card_hours": 1.04}, "searches, and other runs": {"core_hours": 1841.76, "card_hours": 0.36}}}